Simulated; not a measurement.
{"formula": "C16H18Cs2N4O12V2", "space_group": "P-1", "property": "band gap under pressure", "method": {"name": "r²SCAN+rVV10, from cells of slightly less and more volume with the shape and atoms relaxed, at 0 K", "program": "dft", "known_error": "In our tests of r²SCAN on nine mostly stiff crystals without moments, the gap's dE/d ln V was on average 1.0 eV from the measured one and its dE/dP 7 meV per GPa, though a soft crystal's error per GPa can be many times that."}, "notes": ["Its molecules, chains or layers are only weakly bound to one another, so the modulus, and any slope per GPa, is rough.", "The remaining notes are on the crystal's structure and ground state.", "The gap in r²SCAN+rVV10 is typically 20 to 30% too narrow, by our tests."], "values": {"gap_slope_with_pressure_meV_per_GPa": -144, "gap_slope_with_log_volume_eV": 2.24, "least_direct_gap_slope_with_log_volume_eV": 2.33, "hydrostatic_bulk_modulus_GPa": 15.5}, "structure": {"cell": {"a": 7.274, "b": 9.135, "c": 10.019, "alpha": 65.08, "beta": 82.89, "gamma": 76.58}, "sites": [["Cs", "2i", 0.1939, 0.2226, 0.4532], ["V", "2i", 0.2865, 0.7496, 0.7323], ["C", "2i", 0.071, 0.5525, 0.965], ["C", "2i", 0.1818, 0.098, 0.0117], ["C", "2i", 0.1894, 0.9941, 0.1616], ["C", "2i", 0.3146, 0.1957, 0.9489], ["C", "2i", 0.3272, 0.9892, 0.2481], ["C", "2i", 0.4125, 0.7016, 0.0353], ["C", "2i", 0.4529, 0.1964, 0.0348], ["C", "2i", 0.4582, 0.0926, 0.1874], ["O", "2i", 0.0455, 0.6284, 0.3076], ["O", "2i", 0.089, 0.6164, 0.8233], ["O", "2i", 0.155, 0.8706, 0.5922], ["O", "2i", 0.2661, 0.4882, 0.5531], ["O", "2i", 0.4148, 0.9112, 0.7267], ["O", "2i", 0.451, 0.6219, 0.6867], ["N", "2i", 0.1708, 0.5768, 0.0509], ["N", "2i", 0.2922, 0.6777, 0.9643], ["H", "2i", 0.0698, 0.4171, 0.6552], ["H", "2i", 0.0866, 0.6047, 0.2201], ["H", "2i", 0.0736, 0.1029, 0.9442], ["H", "2i", 0.0888, 0.9136, 0.2121], ["H", "2i", 0.2189, 0.5588, 0.4545], ["H", "2i", 0.313, 0.2755, 0.8323], ["H", "2i", 0.3425, 0.5452, 0.581], ["H", "2i", 0.3322, 0.9082, 0.3645], ["H", "2i", 0.4128, 0.6362, 0.1548]], "relaxed_in": "r²SCAN+rVV10", "starting_structure": "a measured one from the Crystallography Open Database"}, "ground_state": {"method": "r²SCAN+rVV10", "program": "dft", "energy_above_hull_meV_per_atom": 184, "band_gap_eV": 1.8, "magnetic_order": "none"}, "notes_on_the_results": {"notes": ["With 2% less and more volume (steps of 0.02 in ln V), and the shape and atoms relaxed, the pressure changes by +0.33 and −0.29 GPa, which is a bulk modulus of 15.5 GPa. Each 1% of volume changes a by 0.55%, b by 0.21% and c by 0.09%, and the angles too.", "The r²SCAN+rVV10 gap changes by −45 meV when squeezed and by +44 meV when stretched, so dE/d ln V is 2.24 eV and dE/dP is −144.3 meV per GPa.", "The least direct gap changes by −48 meV when squeezed and by +45 meV when stretched, so its dE/d ln V is 2.33 eV and its dE/dP is −150.4 meV per GPa."]}, "run_times": {"this_property": ["r²SCAN+rVV10 relaxation in a fixed cell, 11 runs (54 atoms, 72 k-points): from 31 s (1 step) to 2.4 min (10 steps) on 16 vCPUs (AMD EPYC), summing to 16 min.", "r²SCAN+rVV10 single point with band energies, 3 runs (54 atoms): from 27 s (24 k-points, bands at 67 k-points) to 31 s (18 k-points, bands at 66 k-points) on 16 vCPUs (AMD EPYC), summing to 87 s.", "Together these used 4.7 vCPU-hours."]}}